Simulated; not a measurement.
{"formula": "MgZn2Al3", "space_group": "Immm", "property": "electric field gradients and quadrupole couplings", "method": {"name": "r²SCAN", "program": "dft", "known_error": "In our tests on 74 crystals, 83 quadrupole couplings of various elements lay typically 10% from the measured ones, and within 25% four times in five, though small ones can be far off."}, "notes": ["The gradients are for atoms at rest. Vzz is the tensor's principal value of largest size. A coupling is the size of eQVzz/h, for the isotope's tabulated quadrupole moment Q (Stone, IAEA, INDC(NDS)-0833, 2021). A site's number counts its element's sites in the structure's order."], "caution": "Some of these results are doubtful; see the notes after them.", "structure": {"cell": {"a": 4.076, "b": 8.168, "c": 12.36}, "sites": [["Mg", "4i", 0, 0, 0.371], ["Zn", "4g", 0, 0.3512, 0], ["Zn", "4j", 0.5, 0, 0.1943], ["Al", "4h", 0, 0.3356, 0.5], ["Al", "8l", 0, 0.2139, 0.1798]], "relaxed_in": "r²SCAN", "starting_structure": "a calculated one from the Alexandria database"}, "values": {"sites": {"Mg": {"Vzz_1e21_V_per_m2": -0.21, "asymmetry": 0.99, "isotope": "25Mg", "quadrupole_coupling_size_MHz": 1.03, "highest_NQR_line_MHz": 0.274}, "Zn1": {"Vzz_1e21_V_per_m2": -1.45, "asymmetry": 0.27, "isotope": "67Zn", "quadrupole_coupling_size_MHz": 4.29, "highest_NQR_line_MHz": 1.27}, "Zn2": {"Vzz_1e21_V_per_m2": null}, "Al1": {"Vzz_1e21_V_per_m2": -1.43, "asymmetry": 0.59, "Vzz_axis": "along b (towards a neighbouring Al)", "isotope": "27Al", "quadrupole_coupling_size_MHz": 5.08, "highest_NQR_line_MHz": 1.44}, "Al2": {"Vzz_1e21_V_per_m2": 1.71, "asymmetry": 0.79, "Vzz_axis": "at 88° to its shortest bond (to Zn)", "isotope": "27Al", "quadrupole_coupling_size_MHz": 6.05, "highest_NQR_line_MHz": 1.66}}}, "ground_state": {"method": "r²SCAN", "program": "dft", "energy_above_hull_meV_per_atom": 78, "magnetic_order": "none"}, "notes_on_the_results": {"notes": ["In 10²¹ V/m², Vzz comes out as +1.0 (asymmetry 0.14) at Zn2. That isn't given as a value, since it changes much with the k-points.", "At Al1, a coarser mesh of k-points changes the gradient by 5%.", "By Löwdin's projections, Al1's p orbital along the axis of Vzz holds 0.98 electrons, and the two across it 0.80 each on average; Al2's p orbital along the axis of Vzz holds 0.87 electrons, and the two across it 0.94 each on average. These counts move charge from anions to cations, so they compare only between sites with like neighbours, and to about 0.03 electron. In our tests an imbalance of under 0.2 electron followed the gradient poorly.", "At Mg and Zn1, a coarser mesh of k-points may change the gradient by up to a quarter, or by 0.04 × 10²¹ V/m² where it is small.", "Where the asymmetry is near 1, Vzz's sign and axis say little."]}, "run_times": {"this_property": ["r²SCAN single point with electric field gradients (12 atoms, 1,080 k-points): 13 s on 16 vCPUs (AMD EPYC).", "r²SCAN single point with electric field gradients (12 atoms, 432 k-points): 20 s on 4 vCPUs (AMD EPYC).", "r²SCAN single point (12 atoms, 432 k-points): 25 s on 4 vCPUs (AMD EPYC).", "Together these used 6.5 vCPU-minutes."]}}